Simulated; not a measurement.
{"material": "amorphous Ti₆₃Al₂₀La₁₇ oxide", "family": "optical oxide films and glasses", "design": {"base": "Ti", "second": "La", "second_percent": 17, "third": "Al", "third_percent": 20, "fourth": null, "fourth_percent": 0}, "nominal_atomic_percent": {"Al": 7.1, "La": 6.04, "O": 64.48, "Ti": 22.38}, "method": "One cell of this glass, which learned potentials quenched from the melt and DFT then relaxed. One cell's values scatter about the glass's. Springs kept the hot anions from pairing. So fast a quench leaves more disorder than a real glass has, and the composition may really crystallise or unmix. VASP then calculated the cells in r²SCAN+rVV10 at one k-point, without spin. A learned potential proposes how the ions follow a strain or a field, and directions in which it slides are pinned. That can leave one cell's modulus a fifth too high. The moduli are Voigt's averages, an upper bound. Neighbours are counted within 1.32 times the cation's usual distance to its three nearest anions, and their means are over the cations. The mean bond length averages each kind of bond's median. The formation energy is from the elements' crystals and molecules, with no correction. The electrons' responses are plain r²SCAN's. The spectrum is of independent electrons on a finer mesh, with the empty bands raised by HSE06's shift. Tauc's line is fitted where α is 30,000 to 200,000 per cm, and no gap is given where it ends well below the cells' lowest transitions. The index is at 633 nm, from ε∞ in a finite field, with that spectrum's dispersion.", "check_against_measurements": {"summary": "Against measurements on dense films and bulk glasses of oxides and oxynitrides, this method's mean error, and its root-mean-square error in a change, were: density 1% low and 5% (45 cases); Young's modulus 18% low and 21% (29 cases); index 1% high and 3% (34 cases); dielectric constant κ 3% low and 37% (76 cases); Tauc gap 13% low and 23% (31 cases, and 1 with no value). Over amorphous materials of all sorts, they were 1% high and 2% for 50 bond lengths, and 1% high and 13% for 53 coordination numbers. No formation energy or thermal conductivity was compared.", "properties": {"density": {"bar": "met", "least_change_taken_as_resolved": "12%"}, "Young's modulus": {"bar": "missed, with an error in a change of 21% (23% among films), against a bar of 11% and 64% for predicting no change", "least_change_taken_as_resolved": "26%"}, "refractive index": {"bar": "missed, with an error in a change of 4.1% among films, against a bar of 3.5% and 19% for predicting no change", "least_change_taken_as_resolved": "7%"}, "dielectric constant κ": {"bar": "missed, with an error in a change of 37% (45% among films), against a bar of 15% and 90% for predicting no change", "least_change_taken_as_resolved": "57%"}, "Tauc gap": {"bar": "missed, with an error in a change of 23%, against a bar of 9% and 39% for predicting no change", "least_change_taken_as_resolved": "26%"}, "mean bond length": {"bar": "missed, with an error in a change of 2.7% among films, against a bar of 2% and 22% for predicting no change", "least_change_taken_as_resolved": "4%"}, "mean coordination number": {"bar": "missed, with an error in a change of 13% (15% among films), against a bar of 10% and 69% for predicting no change", "least_change_taken_as_resolved": "17%"}}}, "atoms_in_the_cell": {"Al": 6, "La": 6, "O": 62, "Ti": 22}, "density_g_per_cm3": 4.415, "youngs_modulus_gpa": 112.62, "mean_coordination": 5.882, "mean_bond_length_angstrom": 2.067, "formation_energy_ev_per_atom": -3.402, "static_dielectric_constant": 26.959, "refractive_index": 2.223, "tauc_gap_ev": 4.117, "bulk_modulus_gpa": 115.991, "shear_modulus_gpa": 42.08, "electronic_dielectric_constant": 4.705, "hse06_gap_between_levels_at_gamma_ev": 3.835, "failures": [], "structure_from_the_learned_potential": {"cubic_cell_side_angstrom": 10.439, "positions_angstrom": {"Al": [[5.935, 4.034, 6.122], [8.605, 5.955, 4.835], [9.267, 7.369, 2.167], [9.77, 1.304, 10.403], [8.751, 10.263, 8.225], [9.519, 8.678, 6.098]], "La": [[7.636, 3.119, 3.35], [8.773, 3.492, 7.607], [3.645, 6.637, 6.631], [2.264, 3.016, 5.953], [6.264, 8.333, 4.365], [7.658, 7.025, 8.746]], "O": [[3.722, 9.061, 7.637], [6.864, 9.778, 2.367], [10.164, 2.306, 6.094], [5.388, 8.177, 9.406], [1.259, 6.967, 6.002], [2.617, 2.304, 8.268], [8.272, 4.531, 1.23], [1.984, 9.429, 2.93], [4.203, 4.353, 6.15], [3.04, 1.661, 2.076], [7.291, 4.706, 5.207], [9.489, 4.649, 3.894], [3.011, 8.655, 5.088], [1.454, 4.689, 7.596], [1.445, 3.724, 3.973], [8.27, 7.642, 5.493], [1.595, 7.231, 8.853], [1.473, 4.884, 10.255], [8.219, 0.642, 4.289], [4.027, 3.444, 10.339], [5.793, 7.613, 6.785], [3.614, 0.965, 5.999], [1.432, 10.125, 7.406], [10.025, 10.205, 9.453], [6.446, 5.006, 7.789], [6.014, 5.919, 10.326], [2.228, 6.479, 3.339], [10.036, 2.944, 9.757], [8.127, 7.198, 0.705], [8.27, 1.387, 8.846], [9.113, 10.338, 6.553], [5.502, 7.296, 2.084], [6.497, 2.538, 7.188], [3.306, 6.73, 0.86], [0.425, 3.719, 1.791], [9.903, 8.098, 7.776], [0.215, 9.331, 4.916], [9.986, 1.619, 3.237], [5.77, 2.576, 4.855], [10.271, 6.951, 3.725], [5.876, 0.554, 0.095], [7.349, 9.314, 8.453], [4.006, 9.519, 1.164], [0.094, 6.247, 1.351], [4.673, 10.313, 3.67], [8.485, 1.293, 1.156], [0.804, 1.015, 1.067], [3.239, 4.351, 2.474], [9.44, 5.567, 6.485], [1.593, 1.182, 4.424], [6.175, 10.065, 6.03], [7.849, 6.601, 3.154], [1.212, 8.602, 0.481], [9.524, 9.088, 2.24], [5.729, 2.063, 2.216], [9.531, 5.463, 9.106], [2.438, 10.302, 9.65], [3.803, 5.235, 8.653], [5.05, 0.737, 8.076], [6.564, 3.195, 9.824], [4.696, 6.466, 4.409], [5.663, 4.696, 2.299]], "Ti": [[5.47, 4.579, 9.3], [5.511, 1.286, 6.093], [9.893, 4.509, 0.25], [2.561, 3.983, 9.088], [4.695, 7.926, 0.549], [1.394, 7.951, 4.219], [7.035, 5.919, 1.558], [5.424, 0.295, 1.881], [1.218, 2.254, 2.729], [1.597, 6.74, 0.227], [10.035, 0.847, 5.053], [3.044, 10.304, 4.384], [1.029, 9.143, 8.863], [8.622, 0.125, 2.52], [3.082, 0.391, 7.989], [2.075, 10.108, 1.172], [6.438, 1.535, 9.177], [4.262, 3.136, 1.697], [0.612, 5.128, 3.12], [5.562, 9.157, 7.689], [0.379, 6.231, 7.428], [4.137, 5.972, 2.824]]}}, "structure_relaxed_by_dft": {"cubic_cell_side_angstrom": 10.457, "positions_angstrom": {"Al": [[5.967, 4.033, 6.137], [8.631, 5.964, 4.838], [9.286, 7.383, 2.172], [9.769, 1.302, 10.42], [8.765, 10.287, 8.237], [9.537, 8.694, 6.107]], "La": [[7.655, 3.135, 3.336], [8.811, 3.5, 7.629], [3.65, 6.643, 6.635], [2.259, 3.023, 5.964], [6.287, 8.343, 4.376], [7.668, 7.032, 8.732]], "O": [[3.728, 9.069, 7.678], [6.876, 9.806, 2.381], [10.173, 2.314, 6.1], [5.415, 8.192, 9.441], [1.263, 6.974, 6.011], [2.62, 2.306, 8.286], [8.297, 4.542, 1.226], [1.985, 9.437, 2.941], [4.226, 4.333, 6.163], [3.008, 1.686, 2.051], [7.314, 4.712, 5.209], [9.497, 4.661, 3.875], [2.996, 8.662, 5.108], [1.471, 4.699, 7.603], [1.435, 3.733, 3.987], [8.284, 7.659, 5.496], [1.584, 7.247, 8.876], [1.476, 4.909, 10.264], [8.239, 0.625, 4.302], [4.008, 3.478, 10.365], [5.795, 7.626, 6.808], [3.607, 0.961, 6.023], [1.442, 10.131, 7.424], [10.041, 10.217, 9.469], [6.479, 4.998, 7.794], [6.064, 5.904, 10.312], [2.222, 6.495, 3.326], [10.066, 2.942, 9.782], [8.146, 7.214, 0.705], [8.304, 1.392, 8.881], [9.142, 10.354, 6.571], [5.516, 7.315, 2.069], [6.523, 2.531, 7.212], [3.324, 6.729, 0.85], [0.45, 3.737, 1.786], [9.926, 8.107, 7.78], [0.218, 9.343, 4.925], [9.986, 1.646, 3.247], [5.819, 2.564, 4.873], [10.284, 6.958, 3.747], [5.891, 0.536, 0.104], [7.355, 9.347, 8.462], [4.0, 9.546, 1.18], [0.096, 6.268, 1.357], [4.654, 10.337, 3.672], [8.489, 1.295, 1.165], [0.77, 1.0, 1.09], [3.267, 4.353, 2.521], [9.454, 5.577, 6.492], [1.589, 1.181, 4.424], [6.158, 10.08, 6.04], [7.865, 6.617, 3.151], [1.226, 8.62, 0.476], [9.55, 9.101, 2.251], [5.719, 2.067, 2.226], [9.542, 5.465, 9.122], [2.431, 10.34, 9.681], [3.822, 5.245, 8.658], [5.048, 0.74, 8.097], [6.535, 3.166, 9.851], [4.7, 6.48, 4.406], [5.68, 4.72, 2.281]], "Ti": [[5.483, 4.58, 9.299], [5.511, 1.291, 6.109], [9.92, 4.518, 0.25], [2.564, 3.999, 9.098], [4.688, 7.964, 0.556], [1.4, 7.979, 4.193], [7.059, 5.944, 1.539], [5.432, 0.299, 1.888], [1.206, 2.264, 2.728], [1.604, 6.754, 0.236], [10.054, 0.846, 5.058], [3.039, 10.321, 4.42], [1.025, 9.15, 8.889], [8.64, 0.123, 2.528], [3.073, 0.397, 8.019], [2.072, 10.138, 1.176], [6.457, 1.513, 9.195], [4.266, 3.149, 1.697], [0.621, 5.142, 3.129], [5.56, 9.172, 7.713], [0.388, 6.248, 7.425], [4.163, 5.977, 2.813]]}}, "run_times": ["melt and quench on the learned potential PET-MAD-S 1.6 (with VASP's single points, to correct its pressure), 6 runs (96 to 104 atoms): 6,182 to 9,542 s each on 4 vCPUs (AMD EPYC).", "r²SCAN+rVV10 relaxation in VASP, 6 runs (96 to 104 atoms): 351 to 3,148 s each on 16 vCPUs (AMD EPYC, Intel Xeon).", "r²SCAN response to a field in VASP, 4 runs (96 to 104 atoms): 1,305 to 3,093 s each on 16 vCPUs (AMD EPYC, Intel Xeon).", "r²SCAN+rVV10 force constants in VASP, 4 runs (96 to 104 atoms): 618 to 1,319 s each on 16 vCPUs (AMD EPYC, Intel Xeon).", "r²SCAN+rVV10 elastic constants in VASP, 5 runs (96 to 104 atoms): 961 to 2,572 s each on 16 vCPUs (AMD EPYC, Intel Xeon).", "HSE06 levels in VASP, 4 runs (96 to 104 atoms): 373 to 518 s each on 16 vCPUs (AMD EPYC, Intel Xeon).", "r²SCAN optical spectrum in VASP, 4 runs (96 to 104 atoms): 885 to 1,397 s each on 16 vCPUs (AMD EPYC, Intel Xeon).", "r²SCAN+rVV10 elastic constants in VASP, with no result: 2,228 s on 16 vCPUs (AMD EPYC)."]}